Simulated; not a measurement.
{"formula": "Na2CaZrSi2O7F2", "space_group": "P2_1/c", "property": "point defect", "of": {"defect": "Ca vacancy"}, "method": {"name": "r²SCAN supercell at one k-point, searched from several starting structures in PBEsol, corrected for its size, and set against HSE06's band edges", "program": "VASP 6.6.1, with our DFT code for the band edges and the permittivity, and pydefect 0.10.1 for the correction"}, "notes": ["Charges from +4 to −2 were calculated, in a supercell of 120 atoms whose images lie 12.4 Å apart. There, at one mean-value k-point, away from Γ, VASP relaxed 67 defect structures with PBEsol, and then, with r²SCAN, the best at each charge that the defect held. A relaxation stops, often at its first step in the second functional, once it is predicted to gain under 4 meV more in the first or 8 meV in the second, and that gain is counted. One that runs out of steps may have up to 50 meV left. The size correction (after Kumagai and Oba) uses a static permittivity of 7.4 to 13.1 by axis.", "Only the nearest neighbours are listed, so longer bonds may be left out.", "The remaining notes are on the crystal's structure and ground state.", "The gap in r²SCAN is typically 20 to 30% too narrow, by our tests."], "caution": "Some of these results are doubtful; see the notes after them.", "values": {"stable_charges": null, "transition_levels": null, "formation_energy_with_fermi_level_at_valence_band_top_eV": null, "formation_energy_with_fermi_level_in_mid_gap_eV": null}, "structure": {"cell": {"a": 7.276, "b": 10.495, "c": 10.018, "beta": 89.93}, "sites": [["Na", "4e", 0.1139, 0.0743, 0.1182], ["Na", "4e", 0.3721, 0.5648, 0.3781], ["Ca", "4e", 0.1278, 0.7017, 0.1076], ["Zr", "4e", 0.3735, 0.197, 0.3892], ["Si", "4e", 0.097, 0.1193, 0.6697], ["Si", "4e", 0.3457, 0.6203, 0.8345], ["O", "4e", 0.1253, 0.6507, 0.8382], ["O", "4e", 0.1343, 0.5194, 0.226], ["O", "4e", 0.1625, 0.143, 0.5156], ["O", "4e", 0.1666, 0.2363, 0.7648], ["O", "4e", 0.381, 0.0245, 0.2861], ["O", "4e", 0.4126, 0.6464, 0.9859], ["O", "4e", 0.4221, 0.7285, 0.7333], ["F", "4e", 0.1331, 0.611, 0.5168], ["F", "4e", 0.3742, 0.1267, 0.9879]], "relaxed_in": "r²SCAN", "starting_structure": "a measured one from the Crystallography Open Database"}, "ground_state": {"method": "r²SCAN", "program": "our DFT code", "energy_above_hull_meV_per_atom": 0, "magnetic_order": "none"}, "notes_on_the_results": {"notes": ["The band edges are HSE06's, by our DFT code, 6.7 eV apart. Aligned by the mean electrostatic potential, HSE06's valence-band top lies 0.81 eV below r²SCAN's, and its conduction-band bottom 0.40 eV above r²SCAN's, whose gap is 5.53 eV with the supercell's settings. Unless it is said below, a deep level stays put while those edges move, so its depth changes by that edge's shift.", "The defect's levels aren't settled, since at a charge of 0 and −1 a run didn't finish or didn't settle.", "The study goes on without counting those runs of the defect, so none of the numbers below is settled. As the Fermi level rises through the gap, the defect's charge goes from +4 to +3, then −1, then −2. (+4/+3) lies 0.11 eV above the valence-band top and 6.62 eV below the conduction-band bottom. (+3/−1) isn't settled: at a charge of +1, its electron might trap itself in so polar a crystal, and no distortion that would trap it was calculated. The charge of +3 may not be stable at all, since the state at a charge of 0 may lie lower. (−1/−2) lies 2.93 eV above the valence-band top and 3.81 eV below the conduction-band bottom: its hole traps itself on a single O (one with 2 Na and 1 Si neighbours). That comes from the closed shell's own orbital, counted from the band edge, which avoids the self-interaction that spreads such a carrier. This level moves with that edge, so HSE06's shift is no part of its depth.", "At a charge of −2, its nearest F (at first 2.17 Å away) moves about 0.05 Å outwards, and its 5 nearest O (at first 2.25 to 2.59 Å away) move about 0.2 Å outwards. At a charge of +3, with one unpaired electron and 82% of the atoms' spin on two O, one F atom nearby moves 3.5 Å, into the empty site, and then has 1 Zr at 1.99 Å and 1 Na at 2.34 Å, and two O have formed a bond of 1.22 Å. At a charge of +4, one F atom nearby moves 3.1 Å, into the empty site, and then has 1 Zr at 1.99 Å and 1 O at 2.39 Å, and two O have formed a bond of 1.22 Å. At a charge of −1 the defect has the trapped hole. 88% of its orbital is on one O. The O's bond to Si, of 1.55 Å, lengthens by 0.10 Å, and its 2 bonds to Na, of 2.20 to 2.28 Å, lengthen by between 0.12 and 0.25 Å.", "Formation energy, not settled: 1.42 eV with the Fermi level in mid-gap (1.94 eV at the valence-band top and −5.31 eV at the conduction-band bottom), under the conditions of growth that favour the defect most, with a chemical potential, counted from the element at 0 K, of −6.29 eV for Ca, in equilibrium with O₂ gas at 1000 K and 1 bar, solid CaF₂ from the Materials Project, solid NaF from the Materials Project, solid ZrSiO₄ from the Materials Project and solid Na₂ZrSi₄O₁₁ from the Materials Project. Under the conditions that favour it least, it costs 3.91 eV more. Where the energy is below zero, the defect would form until it had moved the Fermi level.", "At a charge of −1 the defect can capture an electron from the conduction-band bottom, which frees 3.81 eV. Its luminescence isn't settled, since its levels aren't, so these numbers are only for information. The atoms then move, by 2.2 amu^½ Å in mass-weighted distance, and give 1.42 eV to phonons, so the emission peaks at 2.39 eV. Of that relaxation, 0.43 eV is the correction for the cell's size, mostly for the ions' polarisation beyond it. The motion and its forces are only those within the cell. By the forces that set off that motion, the phonons' mean energy is 85 meV, and so the Huang–Rhys factor is 17. That makes the band 0.82 eV wide at half its height in the cold, and 0.85 eV at 300 K. The two states' parabolas cross 1.0 eV up, which is the classical barrier to capture without light. Any error in HSE06's gap passes into these energies.", "At a charge of +2 and 0 at least one starting structure didn't settle, or rearranged the whole cell, and is left out. At a charge of 0 or above, the vacancy's holes can bond the anions around it in many ways. So further starting structures brought those anions together, or moved one towards the empty site. The most promising new structures, if any, were also relaxed in r²SCAN, and count where it finds them clearly lower. A still lower one isn't ruled out. That near the valence-band top, and at so high a charge, (+4/+3) may not lie in the gap at all, given the error of the correction for the cell's size.", "These further numbers aren't settled. A state at a charge of +1 isn't counted, since this method can't put a further, loosely held hole on the same footing as the trapped first one. If it is counted, then by r²SCAN's own states, at +4, +3, +2, +1, 0 and −2, without the trapped one, the metastable (+2/+1) lies 0.09 eV above the valence-band top, (+3/+1) lies 0.92 eV above the valence-band top, (+1/0) lies 1.39 eV above the valence-band top and (0/−2) lies 1.44 eV above the valence-band top."], "on_the_method": {"known_error": "This sort of defect wasn't checked systematically, but donors' levels deeper than 0.1 eV were 0.4 eV from measured ones on average, and anion vacancies' 0.6 eV; formation energies were 0.5 eV off for Schottky and Frenkel pairs, nearly all in halides, and a like calculation of neutral oxygen vacancies was 0.8 eV off."}}, "run_times": {"this_property": ["Our DFT code, r²SCAN single point (60 atoms, 16 k-points): 8 s on 16 vCPUs (AMD EPYC).", "Our DFT code, HSE06 single point with band energies (60 atoms, 12 k-points, bands at 3 k-points): 5.2 min on 32 vCPUs (Intel Xeon).", "Our DFT code, r²SCAN single point with band energies (60 atoms, 36 k-points, bands at 4 k-points): 39 s on 16 vCPUs (Intel Xeon).", "Our DFT code, r²SCAN DFPT Γ-point phonons, permittivity and Born charges with their ground state (60 atoms, 16 k-points, further k-points of its own for the field's response): 7.2 min on 16 vCPUs (Intel Xeon).", "pydefect, finite-size charge corrections, 64 runs: 1 to 4 s each on 4 vCPUs, summing to 2.9 min.", "Its runs, timed or not, include those on the perfect crystal, and any on an element, but not those behind its hull of competing phases."]}}